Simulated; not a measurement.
{"formula": "Ti3TaAl2C2", "space_group": "P3m1", "property": "electron–phonon coupling and superconductivity", "method": {"name": "Harmonic phonons and their coupling to the electrons by linear response in PBEsol, with spin–orbit coupling, and then the isotropic Eliashberg equations, with an assumed μ* of 0.13, the conventional value (arXiv:cond-mat/9604124), which we take at the phonons' root mean square energy", "program": "dft", "known_error": "In our tests on 11 heavy superconductors it gave 0.4 to 3.4 times the measured transition temperatures, and typically 0.8 times."}, "notes": ["The mesh of phonons stands for a supercell 12 Å wide. The electrons' smearing of 0.4 eV, with which the phonons were calculated, can hide a weak charge-density wave. For the sums over the Fermi surface, the phonons and their coupling were interpolated onto a much denser mesh.", "With an eighth of the points on the mesh for the Fermi surface, λ comes out within 1%. The full mesh's density of states is within 3% of the converged one. The phonons' own mesh wasn't refined. At q = (0, 0, 0.5) and q = (0.5, 0, 0.5) in the reciprocal axes of the cell that is given, where a distortion would double the primitive cell, the phonons are merely interpolated, so an instability there could be missed.", "A transition temperature of zero means that none was found down to 0.1 K.", "It's in PBEsol since we don't run r²SCAN's linear response with spin–orbit coupling."], "caution": "Some of these results are doubtful; see the notes after them.", "values": {"electron_phonon_coupling_lambda": 0.2, "lambda_by_the_element_that_moves": {"Ti": 0.08, "Ta": 0.04, "Al": 0.06, "C": 0.03}, "three_lowest_branches_share_of_lambda_percent": 21, "most_strongly_coupled_share_of_the_zone_that_gives_half_of_lambda_percent": 43, "superconducting_temperature_K": 0.0, "superconducting_temperature_at_other_mu_star_K": {"0.10": 0, "0.16": 0}, "superconducting_temperature_anisotropic_K": 0.0, "sommerfeld_coefficient_with_phonon_enhancement_mJ_per_K2_per_mol_of_formula_units": 8.5, "states_of_both_spins_at_fermi_level_per_eV_per_atom": 0.37, "plasma_energy_eV": 3.2, "root_mean_square_fermi_speed_1e6_m_per_s": 0.37, "coupling_weighted_logarithmic_mean_phonon_energy_meV": 30, "coupling_weighted_root_mean_square_phonon_energy_meV": 40, "lambda_times_mean_square_phonon_energy_meV2": 320, "phonon_energy_below_which_half_of_lambda_lies_meV": 29, "highest_phonon_energy_meV": 88}, "structure": {"cell": {"a": 3.052, "c": 13.804}, "sites": [["Ti", "1a", 0, 0, 0], ["Ti", "1a", 0, 0, 0.33], ["Ti", "1b", "1/3", "2/3", 0.4972], ["Ta", "1b", "1/3", "2/3", 0.8245], ["Al", "1a", 0, 0, 0.6605], ["Al", "1b", "1/3", "2/3", 0.1651], ["C", "1c", "2/3", "1/3", 0.4131], ["C", "1c", "2/3", "1/3", 0.9174]], "relaxed_in": "r²SCAN", "starting_structure": "a calculated one, made by putting other elements into a structure from the Materials Project or the Crystallography Open Database and relaxing it with the learned potential PET-OMat"}, "ground_state": {"method": "r²SCAN", "program": "dft", "energy_above_hull_meV_per_atom": 2, "magnetic_order": "none"}, "notes_on_the_results": {"notes": ["The values aren't for the structure given, but for the one to which it relaxes again in PBEsol without spin–orbit coupling, where its volume is 1.5% smaller."]}, "run_times": {"this_property": ["PBEsol single point, 2 runs (8 atoms): 7 s (128 k-points) and 20 s (972 k-points) on 4 vCPUs (Intel Xeon).", "PBEsol relaxation (8 atoms, 432 k-points, 5 steps): 17 s on 4 vCPUs (Intel Xeon).", "PBEsol+SOC DFPT electron–phonon coupling with its ground state, Boltzmann resistivity and Eliashberg equations (8 atoms, 432 k-points, 16-point q-mesh, 8,192-point fine k- and q-mesh): 44 min on 60 vCPUs (AMD EPYC).", "Together these used 44 vCPU-hours."]}}